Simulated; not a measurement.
{"formula": "Cs3RbHg2Sn2", "space_group": "Pm", "property": "effective masses", "method": {"name": "r²SCAN without spin–orbit coupling or phonons, as the bare bands' conductivity masses, averaged over each edge's carriers at 300 K", "program": "The DFT code and BoltzTraP2 26.3.1", "known_error": "In our tests against HSE06 with spin–orbit coupling, r²SCAN's mean masses were 8% off for the electrons of 12 semiconductors and 13% off for the holes of nine, which were mostly too light."}, "notes": ["A carrier's mass is the harmonic mean over directions.", "The distance to the next band is the least at one k-point, among the states within 0.1 eV of the edge.", "Spin–orbit coupling on its heavy atoms can change the masses markedly."], "caution": "The crystal's structure or ground state is in some doubt; see the notes after the results.", "structure": {"cell": {"a": 7.118, "b": 7.194, "c": 7.52, "beta": 109.12}, "sites": [["Cs", "1a", 0, 0, 0], ["Cs", "1a", 0.3471, 0, 0.6791], ["Cs", "1b", 0.0462, 0.5, 0.3326], ["Rb", "1b", 0.7092, 0.5, 0.6598], ["Hg", "2c", 0.5207, 0.2496, 0.1736], ["Sn", "1a", 0.7637, 0, 0.4249], ["Sn", "1b", 0.2962, 0.5, 0.909]], "relaxed_in": "r²SCAN", "starting_structure": "a calculated one from the Open Quantum Materials Database"}, "values": {"electron_mass_mₑ": 0.77, "electron_masses_by_direction_mₑ": {"at 11° from [10−1]": 0.51, "at 8° from [101]": 0.96, "along b": 1.1}, "electron_density_of_states_mass_mₑ": 0.98, "effective_density_of_conduction_states_at_300_K_per_cm3": 2.4e+19, "conduction_bottom_at": "Γ", "distance_to_the_next_conduction_band_eV": 0.57, "hole_mass_mₑ": 1.5, "hole_masses_by_direction_mₑ": {"at 11° from [10−1]": 0.82, "along b": 2.5, "at 8° from [101]": 2.6}, "hole_density_of_states_mass_mₑ": 1.9, "effective_density_of_valence_states_at_300_K_per_cm3": 6.4e+19, "valence_top_at": "Γ", "distance_to_the_next_valence_band_eV": 0.5}, "ground_state": {"method": "r²SCAN", "program": "dft", "energy_above_hull_meV_per_atom": 1, "magnetic_order": "none"}, "notes_on_the_results": {"notes": ["The remaining notes are on the crystal's structure and ground state.", "Without spin–orbit coupling, a narrow gap in r²SCAN of a compound of Sb, Te, Hg or Tl can be too wide as well as too narrow."]}, "run_times": {"this_property": ["r²SCAN single point with band energies (8 atoms, 72 k-points, bands at 48 k-points): 58 s on 4 vCPUs (Intel Xeon).", "r²SCAN single point with band energies, 4 runs (8 atoms, 72 k-points): from 25 s (bands at 278 k-points) to 47 s (bands at 320 k-points) on 16 vCPUs (Intel Xeon), summing to 2.5 min.", "BoltzTraP2, band interpolation and Boltzmann transport (8 atoms, 5 bands, 567 irreducible k-points): 5 s on 4 vCPUs (AMD EPYC).", "Together these used 44 vCPU-minutes."]}}